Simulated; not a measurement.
{"formula": "Y3Fe5O12", "space_group": "Ia-3d", "property": "relaxed structure and ground state", "method": {"name": "r²SCAN", "program": "VASP 6.6.1", "in_general": "The crystal is relaxed with density functional theory in VASP, a plane-wave PAW code, using r²SCAN, a meta-GGA functional, with spin. DFT starts from a learned potential's guess (PET-MAD or PET-OMat) where that lies near the starting structure, and from the starting structure too where the guess goes far. A few collinear magnetic orders are tried wherever a moment survives, and the relaxation keeps the starting symmetry unless such an order lowers it. All this is at 0 K, for perfectly ordered crystals, without zero-point energy, spin–orbit coupling, a Hubbard U or long-range dispersion forces. VASP gives the energies, forces and stresses, and our own optimiser moves the atoms and the cell, with the stress corrected for the finite cutoff."}, "structure": {"cell": {"a": 12.414}, "sites": [["Y", "24c", 0.125, 0, 0.25], ["Fe", "16a", 0, 0, 0], ["Fe", "24d", 0.375, 0, 0.25], ["O", "96h", 0.0266, 0.0578, 0.6511]], "relaxed_in": "r²SCAN", "starting_structure": "a measured one from the Crystallography Open Database", "before_relaxation": {"space_group": "Ia-3d", "cell": {"a": 12.375}, "sites": [["Y", "24c", 0.125, 0, 0.25], ["Fe", "16a", 0, 0, 0], ["Fe", "24d", 0.375, 0, 0.25], ["O", "96h", 0.0269, 0.057, 0.6501]]}}, "values": {"volume_Å3_per_atom": 11.96, "density_g_per_cm3": 5.12, "formation_energy_eV_per_atom": -2.553, "cohesive_energy_eV_per_atom": 6.02, "band_gap_eV": 1.58, "least_direct_gap_eV": 1.71, "magnetic_order": "ferrimagnetic", "net_spin_moment_μB_per_formula_unit": 5.0, "largest_atomic_spin_moment_μB": 3.86}, "measured": ["Measured at an unlisted temperature: a = 12.375 Å (Nakatsuka et al., Acta Crystallographica B, 1995; COD 2101364). The relaxed volume is 0.9% larger. In the measured cell, the relaxed fractional coordinates put every atom within 0.02 Å of its measured place."], "notes_on_the_results": {"notes": ["Relaxed Y₃Fe₅O₁₂: space group Ia-3d, 80 atoms in the primitive cell, 11.96 Å³ per atom, 5.12 g/cm³", "Neighbours: Y has 8 O (4 at 2.36 and 4 at 2.43 Å). Fe1 has 6 O at 2.03 Å [FeO₆ octahedron, angles 83 to 97°]. Fe2 has 4 O at 1.88 Å [FeO₄ tetrahedron, angles 99 to 115°]. O has 2 Fe at 1.88 and 2.03 Å (125° apart) and 2 Y at 2.36 and 2.43 Å. The shortest Y–Fe distance is 3.10 Å, Fe–Fe 3.47 Å and Y–Y 3.80 Å.", "Formation energy: −2.553 eV per atom, from hcp Y (space group P6_3/mmc, ferromagnetic in r²SCAN, unlike the real metal; the moments lower it by about 40 meV per atom), ferromagnetic bcc Fe (space group Im-3m) and O₂ molecules.", "Magnetism: undecided, since a doubled cell would be over our limit of 80 atoms, and so no order that alternates from cell to cell was tried. The results here are for the lowest order that was found without doubling the cell, which is ferrimagnetic, with a net moment of 5.00 μB per formula unit (μ₀M = 0.244 T). Spins are opposed in all of the Fe1–Fe2 pairs at 3.47 Å and in none of the Fe2–Fe2 pairs at 3.80 Å. The moments within atomic spheres, whose radii are about 0.4 of each atom's shortest bond and so grow with it, are Fe1 −3.86, Fe2 3.59, O 0.08 μB.", "This is the lowest state found from four collinear starts. On the structure relaxed from parallel spins, rougher runs with fewer k-points give the states these energies in meV per Fe, by the share of Fe1–Fe2 pairs that are opposed: this order (all at 3.47 Å), −266; half at 3.47 Å, −149; parallel, 0; no moments, +1874. With the full k-points, this state lies 266 meV per Fe below parallel spins. Relaxing this state failed or led to another, so its structure is not its own minimum. In the list, the state at +1874 is a metal.", "Band gap (r²SCAN): 1.58 eV, from the top of the valence bands at Γ in the majority spin to the bottom of the conduction bands at Γ in the other. The least direct gap within one spin is 1.71 eV, at Γ."]}, "run_times": {"this_calculation": ["The learned potential PET-OMat, first guess at the structure, which DFT may not use (80 atoms): 10 s on 4 vCPUs (Intel Xeon).", "VASP, r²SCAN single point, 9 runs (80 atoms): from 19 min (3×3×3 k-mesh, light settings) to 2.2 h (32 k-points, spin-polarised) on 16 vCPUs, summing to 9.6 h.", "The learned potential PET-OMat, finite-difference Hessian to precondition DFT's relaxation, 2 runs (80 atoms): 11 to 12 s each on 4 vCPUs.", "VASP, r²SCAN relaxation (80 atoms, 3×3×3 k-mesh, spin-polarised, 6 steps): 4.3 h on 32 vCPUs (AMD EPYC).", "VASP, r²SCAN relaxation, unfinished (80 atoms, 2×2×2 k-mesh, spin-polarised): 6.0 h on 16 vCPUs (Intel Xeon).", "VASP, r²SCAN single point with band energies (80 atoms, 3×3×3 k-mesh, bands at 10 k-points, spin-polarised): 3.3 h on 16 vCPUs (AMD EPYC).", "Together these used 440 vCPU-hours."]}}